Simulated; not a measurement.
{"formula": "LaPO4", "space_group": "P2_1/c", "property": "the band gap in LAK, TASK, mTASK or HLE17, semilocal stand-ins for a hybrid", "method": {"name": "a meta-GGA made for gaps, starting from the crystal as relaxed in r²SCAN", "program": "VASP 6.6.1", "settings": {"functional": "LAK"}, "run_in": "LAK", "in_general": "Each meta-GGA is self-consistent on the ground state's structure and magnetic order, without spin–orbit coupling. In our tests against measured gaps, mean errors for s–p semiconductors and wide-gap insulators were: TASK +0.1 and −0.5 eV, mTASK +0.4 and +0.5, LAK −0.2 and −2.4, HLE17 −0.3 and −1.7, and r²SCAN −0.6 and −2.5. All were low for oxides with empty d shells, and TASK averaged −0.7 in oxides and fluorides. VASP gives the levels, and our own scripts find the band edges. Any check in GPAW calls Libxc through a wrapper of our own for LAK and HLE17, and makes some of its PAW files afresh."}, "values": {"band_gap_in_LAK_in_eV": 5.7, "excess_of_the_least_direct_gap_over_the_band_gap_in_LAK_in_eV": 0.04}, "structure": {"cell": {"a": 6.511, "b": 7.098, "c": 8.299, "beta": 126.42}, "sites": [["La", "4e", 0.1818, 0.16, 0.2826], ["P", "4e", 0.3078, 0.6637, 0.1953], ["O", "4e", 0.1172, 0.6694, 0.6194], ["O", "4e", 0.1959, 0.5078, 0.2507], ["O", "4e", 0.3292, 0.6074, 0.0264], ["O", "4e", 0.4187, 0.215, 0.1291]], "relaxed_in": "r²SCAN", "starting_structure": "a measured one from the Crystallography Open Database"}, "notes_on_the_results": {"notes": ["Band gap in LAK, by VASP, on the structure that r²SCAN gave: 5.70 eV, indirect, from the zone-boundary point k = (0.5, 0, 0) to a point near k = (0.29, 0.02, −0.39). The least direct gap is 5.73 eV, at the zone-boundary point k = (0.5, 0, 0). Here k is in the reciprocal axes of the conventional cell.", "Band gap in r²SCAN itself, by our DFT code in the ground state: 5.37 eV, indirect, from the zone-boundary point k = (0.5, 0, 0) to a point near k = (0.32, 0, −0.37)."]}, "run_times": {"this_calculation": ["VASP, LAK ground state and band-edge search (24 atoms, 36 k-points): 20 min on 16 vCPUs (AMD EPYC)."]}}